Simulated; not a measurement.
{"formula": "In2MoO6", "space_group": "P4_2/mnm", "property": "surface energy and band edges", "of": {"face": "(1 0 0)", "termination": "O, with 2 O at 0.14 Å beneath it as cut"}, "method": {"name": "r²SCAN on a slab, with HSE06 for the band edges that are marked so", "program": "dft", "known_error": "In our tests on ten faces, ionisation energies were on average 0.4 eV off in HSE06 and 0.8 in r²SCAN, and up to 1.1 and 1.7 too low (MgO), and seven faces' affinities 0.3 and 0.4 eV off on average, and up to 0.9 and 1.2; the surface energy is untested."}, "notes": ["The band edges are the crystal's own, and leave out the face's states in the gap.", "The cut breaks 8.7 In–O (2.13 Å) and 4.4 Mo–O (1.93 Å) bonds per nm², for the two new faces together.", "The slab is bare and stoichiometric. A learned potential (PET-OMat) chose its cut and starting positions, from which r²SCAN relaxed it, with its middle held. A reconstruction may have been missed.", "The remaining notes are on the crystal's structure and ground state.", "The gap in r²SCAN is typically 20 to 30% too narrow, by our tests."], "structure": {"cell": {"a": 4.815, "c": 9.549}, "sites": [["In", "4e", 0, 0, 0.3354], ["Mo", "2a", 0, 0, 0], ["O", "4f", 0.2827, 0.2827, 0], ["O", "8j", 0.3118, 0.3118, 0.3505]], "relaxed_in": "r²SCAN", "starting_structure": "a calculated one from the Alexandria database", "slab": {"atoms": 90, "thickness_A": 24.1, "surface_cell": {"a": 4.81, "b": 9.55, "gamma": 90.0}}}, "values": {"surface_energy_J_per_m2": 0.87, "ionisation_energy_eV": 7.81, "electron_affinity_eV": 6.47, "ionisation_energy_hse06_eV": 8.63, "electron_affinity_hse06_eV": 6.31, "gap_at_face_eV": 1.09, "filled_surface_states_above_valence_top_eV": 0.25, "tensile_surface_stress_averaged_over_directions_N_per_m": 0.4, "outer_atoms_move_out_from_slab_middle_A": {"O": 0.12}}, "ground_state": {"method": "r²SCAN", "program": "dft", "energy_above_hull_meV_per_atom": 79, "magnetic_order": "none"}, "run_times": {"this_property": ["The learned potential PET-OMat, first guess at the structure, which DFT may not use (18 atoms): 9 s on 4 vCPUs (AMD EPYC).", "The learned potential PET-OMat, screening and relaxations of candidate slabs, 3 runs (at most 128 atoms): from 2.3 min (1 face) to 10 min (13 faces) on 16 vCPUs (AMD EPYC), summing to 15 min.", "r²SCAN relaxation in a fixed cell, 3 runs (54 atoms, cell with vacuum): from 63 s (6 k-points, 6 steps) to 2.2 min (8 k-points, 6 steps) on 4 vCPUs (Intel Xeon), summing to 4.7 min.", "r²SCAN single point, 6 runs: from 9 s (18 atoms, 75 k-points) to 3.7 min (54 atoms, 10 k-points, cell with vacuum) on 4 vCPUs, summing to 6.3 min.", "r²SCAN relaxation in a fixed cell, 3 runs (90 atoms, cell with vacuum): from 36 s (6 k-points, 8 steps) to 69 s (8 k-points, 7 steps) on 16 vCPUs, summing to 2.5 min.", "r²SCAN single point, 4 runs (cell with vacuum): from 22 s (54 atoms, 6 k-points) to 89 s (90 atoms, 10 k-points) on 16 vCPUs (Intel Xeon), summing to 3.6 min.", "r²SCAN single point, 2 runs (54 atoms, cell with vacuum): 39 s (4 k-points) and 45 s (6 k-points) on 4 vCPUs (Intel Xeon).", "r²SCAN single point with band energies, 3 runs (90 atoms, cell with vacuum): from 62 s (9 k-points, bands at 14 k-points) to 98 s (15 k-points, bands at 18 k-points) on 16 vCPUs (Intel Xeon), summing to 4.2 min.", "r²SCAN single point with band energies, 2 runs (18 atoms, bands at 1 k-point): 11 s (75 k-points) and 14 s (64 k-points) on 4 vCPUs (Intel Xeon).", "HSE06 single point (18 atoms, 64 k-points): 20 s on 16 vCPUs (AMD EPYC).", "HSE06 single point, 3 runs (54 atoms, cell with vacuum): from 69 s (4 k-points) to 2.7 min (6 k-points) on 16 vCPUs (Intel Xeon), summing to 6.5 min.", "Together these used 9.4 vCPU-hours.", "These runs were for 3 cuts of its faces together."]}}